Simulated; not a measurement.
{"formula": "LiGaTe2", "space_group": "I-42d", "property": "an insulator's band gap by Slater's half-occupation idea, a semilocal stand-in for GW", "method": {"name": "the DFT-1/2 method, starting from the crystal as relaxed in r²SCAN+rVV10", "program": "VASP 6.6.1; Quantum ESPRESSO 7.5 for the free atoms' tabulated potentials", "run_in": "PBEsol-1/2", "in_general": "Ferreira, Marques and Teles's method (2008) adds to PBEsol the change in an atom's potential on losing half an electron, cut off to give the widest gap. It is self-consistent, without spin–orbit coupling. Against Tran and Blaha's measured gaps (2017), ours average 0.3 eV too wide for 32 semiconductors (at worst 1.0), and too narrow for five wide-gap oxides (0.5), seven wide-gap halides (1.0), and copper(I) oxide and halides (0.9). Quantum ESPRESSO's atomic code gives that change in the potential, and VASP the levels. Our own scripts trim the change, add it to the PAW data, choose the shells and radii, and find the band edges.", "caveats": ["Its base functional and its rule for d shells were kept here partly because the alternatives overshot measured gaps further, and this crystal may have been among those compared."]}, "structure": {"cell": {"a": 6.335, "c": 11.754}, "sites": [["Li", "4a", 0, 0, 0], ["Ga", "4b", 0, 0, 0.5], ["Te", "8d", 0.2654, 0.25, 0.125]], "relaxed_in": "r²SCAN+rVV10", "starting_structure": "a calculated one from the Materials Project"}, "values": {"band_gap_in_PBEsol-1/2_in_eV": 2.54, "excess_of_the_least_direct_gap_over_the_band_gap_in_PBEsol-1/2_in_eV": 0.01}, "notes_on_the_results": {"notes": ["Band gap in PBEsol-1/2, by VASP, on the structure that r²SCAN+rVV10 gave: 2.54 eV, indirect, from Γ to a point near k = (0, 0, 0.87). The least direct gap is 2.56 eV, at Γ. Here k is in the reciprocal axes of the conventional cell.", "In plain PBEsol, the valence top's projection on the atoms' orbitals is 92% Te p. Half an electron was taken from Te 5p.", "The radius was scanned on a coarser k-mesh, where plain PBEsol gives a gap of 1.69 eV. With Te 5p's potential cut off at 1.81, 2.12 and 2.47 Å, the gap is 2.34, 2.55 and 2.39 eV, so 2.14 Å was taken, at the peak of a curve through those.", "With the correction, the projection is 94% Te p at the valence top, and 47% Ga s and 38% Te p at the conduction bottom. Only 58% of the bottom projects on the atoms' orbitals, so much of it lies outside their spheres, which those shares don't show.", "Band gap in r²SCAN+rVV10 itself, by our DFT code in the ground state: 2.02 eV, indirect, from Γ to the zone-boundary point k = (0, 0, 1)."]}, "run_times": {"this_calculation": ["VASP, PBEsol-1/2 ground state and band-edge search, with the coarser runs that choose the correction (8 atoms, 36 k-points): 76 s on 16 vCPUs (AMD EPYC)."]}}